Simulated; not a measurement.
{"formula": "BaIr2Ga2", "space_group": "I4/mmm", "property": "relaxed structure and formation energy", "method": {"name": "r²SCAN", "program": "our DFT code", "known_error": "On alloys and other crystals with few anions or none in our tests, it missed measured formation enthalpies by 0.05 eV per atom and volumes by 1.5% on average. Its competing phases and elements may have used any of our builds. Put on one zero, their energies agreed within 0.13 meV per atom in nine of ten, but about one magnetic run in fifty ended in another state."}, "notes": ["A learned potential took the relaxation's first steps, and DFT finished it. No distortion of lower symmetry was looked for, except any that an order of spins or orbitals brings, so the crystal may be unstable against one.", "The values with spin–orbit coupling rest on a further run, with no atom moved. All the others leave it out. In our tests on six compounds, our DFT code and VASP differed by 0.01 eV per atom on average in the coupling's effect on the formation energy.", "The hull is built from a list of measured and predicted phases of these elements, in the same method. Most of those were relaxed by a learned potential and then loosely by DFT, which in a few left the potential's cell as it was.", "In our tests the cohesive energies of 22 transition metals missed by 0.4 eV per atom on average, and a compound carries its elements' errors in proportion.", "The states at the Fermi level are averaged over about 0.1 eV.", "The formation energy is relative to bcc Ba, fcc Ir and α-Ga."], "structure": {"cell": {"a": 4.402, "c": 10.609}, "sites": [["Ba", "2a", 0, 0, 0], ["Ir", "4d", 0, 0.5, 0.25], ["Ga", "4e", 0, 0, 0.3579]], "relaxed_in": "r²SCAN", "before_relaxation": {"source": "a calculated one from the Alexandria database", "space_group": "I4/mmm", "cell": {"a": 4.428, "c": 10.75}, "sites": [["Ba", "2a", 0, 0, 0], ["Ir", "4d", 0, 0.5, 0.25], ["Ga", "4e", 0, 0, 0.3597]]}}, "values": {"formation_energy_eV_per_atom": -0.579, "energy_above_hull_meV_per_atom": 69, "cohesive_energy_eV_per_atom": 4.97, "band_gap_eV": 0.0, "states_at_fermi_level_per_eV_per_atom": 0.22, "unenhanced_sommerfeld_coefficient_mJ_per_K2_per_mol_of_atoms": 0.51, "density_g_per_cm3": 10.68, "volume_Å3_per_atom": 20.55, "magnetic_order": "none", "formation_energy_with_spin_orbit_eV_per_atom": -0.558, "band_gap_with_spin_orbit_eV": 0.0, "states_at_fermi_level_with_spin_orbit_per_eV_per_atom": 0.26, "dimensions_of_bonding": 3, "is_polar": false, "nearest_neighbours_Å": {"Ir–Ga": 2.48, "Ba–Ir": 3.45}, "neighbours": {"Ba": "8 Ir at 3.45 Å and 8 Ga at 3.46 Å", "Ir": "4 Ga at 2.48 Å, 4 Ir at 3.11 Å and 4 Ba at 3.45 Å", "Ga": "4 Ir at 2.48 Å, 1 Ga at 3.01 Å and 4 Ba at 3.46 Å"}, "lowest_mixture_of_other_formulas": [{"formula": "BaIr2Ga3", "space_group": "Cmcm", "share_of_atoms": 0.8, "formation_energy_eV_per_atom": -0.632, "structure_is_from": "OQMD"}, {"formula": "BaIr2", "space_group": "P4_332", "share_of_atoms": 0.2, "formation_energy_eV_per_atom": -0.362, "structure_is_by_analogy": true}], "energy_above_that_mixture_meV_per_atom": -1}, "notes_on_the_results": {"notes": ["The crystal lies 69 meV per atom above another structure of this formula, one from OQMD in space group Fddd. That structure has a formation energy of −0.648 eV per atom and 21.6 Å³ per atom, and is listed with 10 atoms in its primitive cell. On its own mesh of k-points, that structure's gap is zero in r²SCAN.", "No lower state came from starting with parallel spins.", "Its electrons could fill whole bands, but these overlap the next by at least 0.96 eV."]}, "run_times": {"relaxation_and_ground_state": ["The learned potential PET-MAD, first guess at the structure, which DFT may not use (5 atoms): 10 s on 4 vCPUs (Intel Xeon).", "Our DFT code, r²SCAN single point, 5 runs (5 atoms): from 6 s (128 k-points, spin-polarised) to 9 s (864 k-points) on 4 vCPUs (Intel Xeon), summing to 37 s.", "Our DFT code, r²SCAN relaxation (5 atoms, 400 k-points, 4 steps): 9 s on 4 vCPUs (Intel Xeon).", "Our DFT code, r²SCAN single point with band energies (5 atoms, 512 k-points, bands at 199 k-points): 11 s on 4 vCPUs (Intel Xeon).", "Our DFT code, r²SCAN single point with density of states (5 atoms, 243 k-points, 1,944-point k-mesh for the density of states): 7 s on 4 vCPUs (Intel Xeon).", "Our DFT code, r²SCAN+SOC single point with density of states (5 atoms, 243 k-points, 1,944-point k-mesh for the density of states): 22 s on 16 vCPUs (Intel Xeon).", "Together these used 11 vCPU-minutes."]}}